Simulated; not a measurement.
{"formula": "NiSbF", "space_group": "Pmn2_1", "property": "Bader charges", "method": {"name": "r²SCAN, with Bader's analysis of the density", "program": "our DFT code", "known_error": "In our tests on over 100 crystals, our DFT code's and VASP's mean charges of an element differed by 0.01 e in the median, and by about 0.3 e at most, in perchlorates, where our DFT code's match a calculation with all the electrons."}, "notes": ["A Bader charge is not an oxidation state: in a salt it's usually smaller, and in an alloy it also counts how the atoms share the space.", "Our own script averages the atoms' charges, and gives any maximum of the density on a bond between two like atoms of a non-metal or metalloid to those atoms.", "Electrons between the atoms, as in an electride, count as an atom's unless the density has a maximum there.", "The values leave out spin–orbit coupling.", "The remaining notes are on the crystal's structure and ground state.", "Without a U, r²SCAN can turn an insulating oxide or halide with moments into a metal.", "r²SCAN can give a metal moments that are too large, or that the real one lacks, and can choose the wrong order."], "caution": "The crystal's structure or ground state is in some doubt; see the notes after the results.", "structure": {"cell": {"a": 3.547, "b": 6.05, "c": 4.73}, "sites": [["Ni", "2a", 0, 0.1865, 0], ["Sb", "2a", 0, 0.5724, 0.2392], ["F", "2a", 0, 0.946, 0.7081]], "relaxed_in": "r²SCAN", "starting_structure": "a calculated one from the Open Quantum Materials Database"}, "values": {"mean_charges_e": {"Ni": 0.7, "Sb": 0.07, "F": -0.77}, "mean_basin_volumes_Å3": {"Ni": 12.0, "Sb": 25.6, "F": 13.1}}, "ground_state": {"method": "r²SCAN", "program": "our DFT code", "energy_above_hull_meV_per_atom": 446, "magnetic_order": "antiferromagnetic"}, "notes_on_the_results": {"notes": ["The remaining notes are on the crystal's structure and ground state.", "The crystal's relaxation moved far from the starting structure."]}, "run_times": {"this_property": ["Our DFT code, r²SCAN single point with Bader charges (6 atoms, 840 k-points, spin-polarised): 66 s on 16 vCPUs (AMD EPYC)."]}}